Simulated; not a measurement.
{"formula": "TaNbO4", "space_group": "I4_1md", "property": "refractive index and optical absorption", "method": {"name": "r²SCAN by independent particles, moved to HSE06's gap, without excitons, local fields, phonons or spin–orbit coupling", "program": "dft", "known_error": "In our tests on 54 crystals with direct gaps over 1.2 eV, it missed the refractive index measured below the gap by 3% on average, while Abbe numbers were about a quarter too high, and absorption near the edge was often only half the measured."}, "notes": ["The onsets share the error of HSE06's gap. In our tests on 150 semiconductors to which it gave 1 to 4 eV, HSE06 missed the measured gap by 0.3 eV on average, and was up to about 1 eV too narrow in ionic ones.", "Coordinates of k are in the reciprocal axes of the conventional cell."], "caution": "Some of these results are doubtful; see the notes after them.", "structure": {"cell": {"a": 6.912, "c": 5.933}, "sites": [["Ta", "4a", 0, 0, 0], ["Nb", "4a", 0, 0, 0.4636], ["O", "8b", 0, 0.2107, 0.7367], ["O", "8b", 0, 0.2198, 0.2127]], "relaxed_in": "r²SCAN", "starting_structure": "a guess, made by putting other elements into another crystal's structure, and relaxing or resizing it with learned potentials"}, "values": {"refractive_index_at_long_wavelengths": 3.03, "electronic_permittivity": 9.16, "refractive_index_at_589_nm": 3.0, "refractive_index_at_589_nm_by_polarisation": {"across c": 2.68, "along c": 3.77}, "birefringence_at_long_wavelengths": 0.452, "birefringence_at_589_nm": 1.093, "abbe_number": null, "onset_of_direct_absorption_at_1_per_μm_eV": 1.44, "onset_above_band_gap_eV": 0.35, "onset_of_direct_absorption_at_10_per_μm_eV": 1.71, "direct_absorption_at_589_nm_per_μm": 35, "efficiency_of_an_ideal_solar_cell_0.5_μm_thick_by_direct_absorption_percent": 22.8}, "ground_state": {"method": "r²SCAN", "program": "dft", "energy_above_hull_meV_per_atom": 81, "magnetic_order": "none"}, "notes_on_the_results": {"notes": ["Every transition is moved up by 0.82 eV, which makes the least direct gap 1.41 eV, as in HSE06. The band gap in HSE06 is 1.09 eV, and without phonons nothing is absorbed between the two.", "The transition across r²SCAN's least direct gap, at the zone-boundary point k = (0.5, 0, 0.5), is forbidden or nearly so: its Kane energy 2|p|²/m is under 0.01 eV. The first transition at that point whose mean Kane energy is 1 eV or more lies 1.25 eV higher.", "Up to 8 eV, the mean ε₂, smoothed by 0.1 eV, has peaks of 9.7 at 2.0 eV, 8.2 at 3.4 eV, 6.1 at 5.6 eV and 6.3 at 6.1 eV.", "Light of 589 nm lies above the direct gap, so the index there is the real part of a complex one, which we haven't tested and which can change fast with the wavelength. The mean index doesn't rise from 656 nm to 486, where it is 3.78 and 2.71, so it has no Abbe number.", "Sunlight (AM1.5G) offers 44.4 mA/cm² above the band gap of 1.09 eV, of which a film 500 nm thick on a mirror, with no reflection at its front, absorbs 31.5 by direct transitions. With only the radiative loss of a perfect absorber with that gap, a film's efficiency would be 22.8%. With so indirect a gap a real film also absorbs with a phonon's help, as silicon does, and could be far more efficient. That is as uncertain as the absorption near the edge.", "The shift exceeds the gap that it corrects, so the strength of the absorption near the edge is uncertain.", "The remaining notes are on the crystal's structure and ground state.", "Another structure of this formula, one from OQMD in space group C2/m, lies 24 meV per atom below the crystal.", "In r²SCAN, a gap as narrow as this crystal's is often half the real one, or less."]}, "run_times": {"this_property": ["HSE06 single point with band energies (12 atoms, 5×5×5 k-mesh, bands at 4 k-points): 24 s on 16 vCPUs (AMD EPYC).", "r²SCAN single point with independent-particle optics (12 atoms, 6×6×6 k-mesh, 103 bands, k·p interpolation between the k-points): 37 s on 4 vCPUs (AMD EPYC).", "r²SCAN single point with independent-particle optics (12 atoms, 6×6×6 k-mesh, 1 k-point for the optics, 36 empty bands): 17 s on 4 vCPUs (AMD EPYC).", "Together these used 10 vCPU-minutes."]}}